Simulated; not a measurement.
{"formula": "(O2)Zn2F6", "space_group": "P2/c", "property": "electric field gradients and quadrupole couplings", "method": {"name": "r²SCAN+rVV10", "program": "dft", "known_error": "In our tests on 74 crystals, none a known magnet or with a U, 83 quadrupole couplings lay typically 10% from the measured ones, but small ones can be far off, and in four salts with nearly degenerate d orbitals Fe's Mössbauer splittings were mostly 1.6 to 3 times too large."}, "notes": ["The gradients are for atoms at rest. Vzz is the tensor's principal value of largest size. A coupling is the size of eQVzz/h, for the isotope's tabulated quadrupole moment Q (Stone, IAEA, INDC(NDS)-0833, 2021). A site's number counts its element's sites in the structure's order.", "The gradients are those of the magnetic state, whose order, uneven filling of the orbitals or slight distortion can give a site a gradient or an asymmetry that the structure's symmetry forbids. Where it makes a site's atoms differ, the largest is given. An NQR line leaves out the hyperfine field of that order, which would split it.", "The remaining notes are on the crystal's structure and ground state.", "r²SCAN+rVV10 can give a metal moments that are too large, or that the real one lacks, and can choose the wrong order."], "caution": "Some of these results are doubtful; see the notes after them.", "structure": {"cell": {"a": 4.071, "b": 8.483, "c": 8.826, "beta": 115.83}, "sites": [["Zn", "4g", 0.1102, 0.1466, 0.1028], ["O", "4g", 0.1332, 0.3798, 0.8108], ["F", "4g", 0.0534, 0.3566, 0.0339], ["F", "4g", 0.1313, 0.0805, 0.628], ["F", "4g", 0.3457, 0.1626, 0.351]], "relaxed_in": "r²SCAN+rVV10", "starting_structure": "a calculated one from the Alexandria database"}, "values": {"sites": {"Zn": {"Vzz_1e21_V_per_m2": 1.8, "asymmetry": 0.97, "Vzz_axis": "towards a neighbouring F", "isotope": "67Zn", "quadrupole_coupling_size_MHz": 5.3, "highest_NQR_line_MHz": 1.41}, "O": {"Vzz_1e21_V_per_m2": -15.0, "asymmetry": 0.37, "isotope": "17O", "quadrupole_coupling_size_MHz": 9.28, "highest_NQR_line_MHz": 2.71}, "F1": {"Vzz_1e21_V_per_m2": -12.8, "asymmetry": 0.91}, "F2": {"Vzz_1e21_V_per_m2": 14.3, "asymmetry": 0.47}, "F3": {"Vzz_1e21_V_per_m2": -9.23, "asymmetry": 0.03}}}, "ground_state": {"method": "r²SCAN+rVV10", "program": "dft", "energy_above_hull_meV_per_atom": 97, "magnetic_order": "ferrimagnetic", "kind_of_order_is_decided_in_this_method": false}, "notes_on_the_results": {"notes": ["At O, F1, F2 and F3, a coarser mesh of k-points may change the gradient by up to a quarter, or by 0.04 × 10²¹ V/m² where it is small.", "Where the asymmetry is near 1, Vzz's sign and axis say little.", "The remaining notes are on the crystal's structure and ground state.", "The magnetic order is undecided, since the lowest states are too close to rank with confidence.", "The crystal's O₂ or O₃ groups have unpaired electrons, which r²SCAN+rVV10 spreads into a band. The superoxides of K, Rb and Cs are really insulators (Kováčik et al., 2012, arXiv:1206.1423), and this crystal may well be one too."]}, "run_times": {"this_property": ["r²SCAN+rVV10 single point with electric field gradients, 2 runs (20 atoms, spin-polarised): 71 s (350 k-points) and 2.3 min (720 k-points) on 16 vCPUs (AMD EPYC)."]}}